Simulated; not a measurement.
{"formula": "Sc3Rh5B2", "space_group": "P4/mbm", "property": "optical response and colour of a metal", "method": {"name": "r²SCAN", "program": "dft", "known_error": "In our tests on 21 metals, its reflectance near 633 nm missed the measured one by 4 percentage points in the median, but by 19 to 28 in copper, TiN and AuAl₂, and in an earlier test by 38 in VN."}, "notes": ["The spectrum is that of independent particles, without local fields or spin–orbit coupling. The free electrons' damping isn't calculated, but taken as 0.1 eV. The transitions between bands are smeared by 0.1 eV, and their lifetimes, which would smooth peaks and dips, are left out.", "A reflectance is a flat surface's at normal incidence, and the colour is that of its mirror reflection in daylight. They and ε are means over polarisations. The film is free-standing and has that mean ε, and the sunlight is AM1.5G. The sphere is far smaller than the wavelength, and a value for a range is a mean over photon energy. The dip is the lowest clear local minimum from 390 to 750 nm, and its place is only rough.", "The lowest plasmon is taken as the first energy at which ε₁ rises through zero with an ε₂ under 2, or under 5 if that zero is sharp. The strongest peak of energy loss can lie far higher. Over 8 eV ε₁ often grazes zero, so the plasmon can be many eV wide, and another zero could have counted. Its energy hasn't been tested against measurement."], "values": {"unscreened_plasma_energy_of_free_electrons_eV": 3.66, "least_unscreened_plasma_energy_over_polarisations_eV": 2.71, "polarisation_of_plasmon_and_onset": "along c", "lowest_plasmon_eV": 13.32, "interband_onset_eV": null, "reflectance_percent": {"450 nm": 39, "550 nm": 45, "633 nm": 52, "650 nm": 53}, "permittivity_at_633_nm": {"ε1": -0.08, "ε2": 16}, "dip_in_reflectance": {"wavelength_nm": 440, "reflectance_percent": 39}, "interband_ε2": {"0.5 eV": 44, "0.75 eV": 32, "1 eV": 36, "1.25 eV": 28, "1.5 eV": 23, "2 eV": 15, "3 eV": 12, "5 eV": 13}, "plasmonic_quality_−ε1/ε2_at_633_nm": 0.01, "colour_CIELAB": {"L*": 73, "a*": 3, "b*": 7, "C*": 7}, "sunlight_absorbed_by_an_opaque_piece_percent": 46, "daylight_through_a_10_nm_film_percent": 32, "width_of_hyperbolic_range_eV": 0.0, "absorption_of_a_small_sphere_in_water_um2_per_um3": {"400 to 700 nm": 15, "700 to 1350 nm": 4.9}, "mean_interband_ε2_from_800_to_2500_nm": 32}, "structure": {"cell": {"a": 9.447, "c": 3.091}, "sites": [["Sc", "2a", 0, 0, 0], ["Sc", "4g", 0.1747, 0.6747, 0], ["Rh", "2c", 0, 0.5, 0.5], ["Rh", "8j", 0.0714, 0.2231, 0.5], ["B", "4g", 0.3772, 0.8772, 0]], "relaxed_in": "r²SCAN", "starting_structure": "a measured one from the Crystallography Open Database"}, "ground_state": {"method": "r²SCAN", "program": "dft", "energy_above_hull_meV_per_atom": 0, "magnetic_order": "none"}, "notes_on_the_results": {"notes": ["The free electrons' plasma energy is 3.66 eV (2.7 across c and 5.1 along c). The plasmon is given for light polarised along c, where the crystal conducts best. That polarisation's ε₁ first rises through zero at 0.79 eV, but with an ε₂ of 49 that is too damped to count as a plasmon. The lowest zero that is sharp, or has little loss, is the plasmon at 13.32 eV.", "Up to 8 eV, the mean ε₂ of the transitions between bands has a local peak of 16 at 3.9 eV. For light polarised along c, the ε₂ of the transitions between bands is already over 1 at 0.3 eV, the lowest energy that is looked at, so no onset is given. A clear window, in which it stays under 1 just above the plasmon, is looked for only where the plasmon lies under 5 eV.", "At 633 nm, by axis, ε is 2.3 + 18i across c and −4.8 + 12i along c. Depending on the polarisation, it reflects 50% across c and 55% along c, a contrast of 5 points.", "The absorption of a small sphere of it in water has no strong, clear peak between 0.5 and 5 eV, but rises to 42 μm² per μm³ by 5 eV. The sphere's plasmon needs ε₁ near −3.5 and a small ε₂.", "From 0.87 eV to 2.23 eV, ε₁ is negative for one polarisation and positive for another, and that is the widest of several such stretches. But to count as hyperbolic it has to be larger in size than ε₂ in both, and no such range is 0.05 eV wide. Within that stretch it comes nearest at 1.09 eV, where ε is 8.7 + 27i across c and −21 + 47i along c."]}, "run_times": {"this_property": ["r²SCAN single point with independent-particle optics (20 atoms, 224 k-points, 166 empty bands): 48 min on 4 vCPUs (AMD EPYC)."]}}